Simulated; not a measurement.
{"formula": "InGa7As8", "space_group": "F-43m", "property": "point defect", "of": {"defect": "C on As's site", "site": ["As", "16e", 0.1298, 0.1298, 0.1298]}, "method": {"name": "HSE06 supercell at one k-point, with the atoms held where r²SCAN left them after a search in PBEsol, and corrected for its size", "program": "VASP 6.6.1, with our DFT code for the band gap and the permittivities, and pydefect 0.10.1 for the correction", "known_error": "Only two deep acceptors' levels were checked, which were 0.06 and 0.13 eV deeper than measured."}, "notes": ["Only the nearest neighbours are listed, so longer bonds may be left out.", "A shallow level's depth isn't the hybrid's own, since the model takes its mass and permittivity from the study in r²SCAN."], "caution": "Some of these results are doubtful; see the notes after them.", "structure": {"cell": {"a": 11.448}, "sites": [["In", "4a", 0, 0, 0], ["Ga", "4b", 0.5, 0.5, 0.5], ["Ga", "24g", 0.0001, 0.25, 0.25], ["As", "16e", 0.1298, 0.1298, 0.1298], ["As", "16e", 0.625, 0.625, 0.625]], "relaxed_in": "r²SCAN", "starting_structure": "an ordered model of a disordered alloy, made by putting other elements into a structure from the Materials Project or the Crystallography Open Database and relaxing it with the learned potential PET-OMat"}, "values": {"host_band_gap_eV": 1.05, "stable_charges": [0, -1], "transition_levels": [{"charges": "0/-1", "above_valence_band_eV": 0.03, "below_conduction_band_eV": 1.02, "kind": "shallow acceptor"}]}, "ground_state": {"method": "r²SCAN", "program": "our DFT code", "energy_above_hull_meV_per_atom": 14, "magnetic_order": "none"}, "notes_on_the_results": {"notes": ["Charges from +1 to −1 were calculated, in a supercell of 64 atoms whose images lie 11.4 Å apart. There, at one mean-value k-point, away from Γ, VASP relaxed nine defect structures with PBEsol, and then, with r²SCAN, the best at each charge that the defect held. A relaxation stops, often at its first step in the second functional, once it is predicted to gain under 4 meV more in the first or 8 meV in the second, and that gain is counted. One that runs out of steps may have up to 50 meV left. The size correction (after Kumagai and Oba) uses a static permittivity of 14.1. Of two sites it is on the one that is lowest at a charge of −1, by 0.32 eV in PBEsol. Its other charges were started only there, and on another site its levels may differ.", "VASP then ran HSE06 on two of the defect's structures and on the perfect cell, with the atoms held. Those are the states that were stable in r²SCAN or might become so, and the hybrid hasn't tested any other charge. The valence-band top is the perfect cell's highest level, moved by r²SCAN's step from its k-point to the true top, and the gap of 1.1 eV is HSE06's by our DFT code.", "As the Fermi level rises through the gap, the defect's charge goes from 0 to −1. (0/−1) is shallow: no deeper state of its hole was found, and a hydrogen-like model with a calculated band mass of 0.44 free-electron masses binds it by roughly 0.03 eV. No positive state was found to be stable in the gap.", "Counting from the valence-band top, the study from r²SCAN's energies, in the same gap, has (0/−1) shallow, about 0.03 eV from the valence-band top by a hydrogen-like model.", "At a charge of −1, it has 3 Ga at 2.04 Å and 1 In at 2.22 Å, where As had 3 Ga at 2.45 Å and 1 In at 2.57 Å.", "In HSE06 some of the charge is in a band at a charge of 0, so that state is left out.", "These further numbers aren't settled. A state at a charge of 0 isn't counted, since some of the charge is in a band. If it is counted, then by HSE06's own states, at 0 and −1, (0/−1) lies 0.05 eV above the valence-band top. The energy of so spread a hole depends on the cell. At its one k-point, the perfect crystal's highest filled level lies 0.19 eV below the valence-band top, and the hole gains up to 0.09 eV by exchange with itself.", "The remaining notes are on the crystal's structure and ground state.", "At its size, the gap in r²SCAN is typically 20 to 40% too narrow, by our tests, and can be under half the real one."]}, "run_times": {"this_property": ["Our DFT code, r²SCAN single point (16 atoms, 3×3×3 k-mesh): 6 s on 4 vCPUs (AMD EPYC).", "Our DFT code, HSE06 single point (16 atoms, 4×4×4 k-mesh): 68 s on 16 vCPUs (AMD EPYC).", "Our DFT code, r²SCAN single point with band energies (16 atoms, 4×4×4 k-mesh, bands at 4 k-points): 10 s on 4 vCPUs (AMD EPYC).", "Our DFT code, r²SCAN DFPT Γ-point phonons, permittivity and Born charges with their ground state (16 atoms, 5×5×5 k-mesh, 5×5×5 k-mesh for the density and further k-points of its own for the field's response): 1.9 min on 16 vCPUs (AMD EPYC).", "pydefect, finite-size charge corrections, 10 runs: 2 to 3 s each on 4 vCPUs, summing to 23 s.", "Its runs, timed or not, include those on the perfect crystal, and the semilocal search for the defect's structures."]}}